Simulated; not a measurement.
{"formula": "Pr2Nb2O7Cl2", "space_group": "C2/m", "property": "band gap", "method": {"name": "HSE06, without phonons or spin–orbit coupling", "program": "our DFT code"}, "notes": ["Real 4f levels can lie within the gap, and absorb light below it.", "Coordinates of k are in the reciprocal axes of the conventional cell.", "The remaining notes are on the crystal's structure and ground state.", "Pr is calculated as trivalent, with its 4f electrons held in the core, so their moment and levels are left out. Its PAW file is pslibrary's, regenerated with an added f projector that was set by agreement with VASP.", "Pr's filled 4f level can really lie above the anions' bands, and narrow the gap greatly. Pr₂O₃'s measured optical gap is 3.9 eV (quoted by Boust et al., arXiv:2110.00400), while in our test HSE06 gave 5.3 with Pr's 4f shell frozen."], "values": {"band_gap_eV": 4.01, "gap_type": "indirect", "valence_top_at": "zone-boundary point k = (1, 0, −0.5)", "conduction_bottom_at": "zone-boundary point k = (1, 0, 0)", "least_direct_gap_eV": 4.04, "least_direct_gap_at": "Γ"}, "structure": {"cell": {"a": 15.377, "b": 3.937, "c": 6.986, "beta": 113.48}, "sites": [["Pr", "4i", 0.31, 0, 0.3353], ["Nb", "4i", 0.0336, 0, 0.2939], ["O", "2a", 0, 0, 0], ["O", "4i", 0.0802, 0, 0.6551], ["O", "4i", 0.173, 0, 0.43], ["O", "4i", 0.4563, 0, 0.6644], ["Cl", "4i", 0.3223, 0, 0.9319]], "relaxed_in": "r²SCAN", "starting_structure": "a calculated one from the Open Quantum Materials Database"}, "ground_state": {"method": "r²SCAN", "program": "our DFT code", "energy_above_hull_meV_per_atom": 0, "band_gap_eV": 3.03, "magnetic_order_without_4f_moments": "none"}, "notes_on_the_results": {"on_the_method": {"known_error": "In our tests on 35 oxides of early transition metals to which it gave over 4 eV, HSE06's gap was always wider than the measured one, mostly an edge of absorption, by 1.0 eV on average."}}, "run_times": {"this_property": ["Our DFT code, HSE06 single point with band energies (13 atoms, 36 k-points, bands at 4 k-points): 38 s on 16 vCPUs (AMD EPYC)."]}}